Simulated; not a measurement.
{"formula": "Gd2CuO4", "space_group": "Cmce", "property": "shifts of the vibrations at Γ with pressure", "method": {"name": "harmonic modes at Γ, from force constants by displacements in r²SCAN, in cells with 2% less and more volume, with the shape and atoms relaxed, in the same magnetic order", "program": "The DFT code, with our own scripts for the modes and their slopes", "known_error": "We haven't tested a magnet's slopes against measurement, but in 14 insulators without moments, half of 62 measured slopes, all under 10 cm⁻¹ per GPa, were met within 0.4."}, "notes": ["A Grüneisen parameter is −d ln ν/d ln V, and a slope is that times the frequency over the bulk modulus, both at zero pressure and 0 K.", "In our tests, two codes' Grüneisen parameters differed by up to 0.15 for lines above 170 cm⁻¹, and mostly by up to 0.4 for those from 90 to 150, and none under 90 was compared. For a line near 90 cm⁻¹ that pressure softens fast, they were −5.9 and −4.4.", "Polar modes are taken at their transverse frequencies.", "The magnetic order lowers the symmetry, and so splits some lines. Their means are given.", "The remaining notes are on the crystal's structure and ground state.", "r²SCAN can choose the wrong magnetic order, or give one to a crystal that really has none."], "caution": "The crystal's structure or ground state is in some doubt; see the notes after the results.", "structure": {"cell": {"a": 11.949, "b": 5.494, "c": 5.493}, "sites": [["Gd", "8d", 0.3487, 0, 0], ["Cu", "4a", 0, 0, 0], ["O", "8e", 0.25, 0.2428, 0.25], ["O", "8f", 0, 0.2193, 0.7198]], "relaxed_in": "r²SCAN", "starting_structure": "a calculated one from the Open Quantum Materials Database"}, "values": {"highest_mode_slope_cm-1_per_GPa": 3.5, "highest_mode_gruneisen_parameter": 0.75, "least_gruneisen_parameter_of_modes_from_50_cm-1": null, "modes": [{"frequency_cm-1": 93, "symmetry": "B1g", "allowed_in": "Raman", "gruneisen_parameter": 0.5, "slope_cm-1_per_GPa": 0.4, "kinetic_energy_and_motion": "Gd 88%"}, {"frequency_cm-1": 97, "symmetry": "B1u", "allowed_in": "infrared", "gruneisen_parameter": 3.3, "slope_cm-1_per_GPa": 2.5, "kinetic_energy_and_motion": "Gd 55%, Cu 26%, O 19%"}, {"frequency_cm-1": 113, "symmetry": "B2u", "allowed_in": "infrared", "gruneisen_parameter": 2.4, "slope_cm-1_per_GPa": 2.1, "kinetic_energy_and_motion": "Cu 50%, O 28%, Gd 23%"}, {"frequency_cm-1": 119, "symmetry": "B2g", "allowed_in": "Raman", "gruneisen_parameter": 0.7, "slope_cm-1_per_GPa": 0.7, "kinetic_energy_and_motion": "Gd 98%"}, {"frequency_cm-1": 121, "symmetry": "Au", "allowed_in": "neither Raman nor infrared", "gruneisen_parameter": 1.2, "slope_cm-1_per_GPa": 1.1, "kinetic_energy_and_motion": "Gd 97%"}, {"frequency_cm-1": 124, "symmetry": "B1g", "allowed_in": "Raman", "gruneisen_parameter": 0.6, "slope_cm-1_per_GPa": 0.5, "kinetic_energy_and_motion": "Gd 99%"}, {"frequency_cm-1": 133, "symmetry": "B1u", "allowed_in": "infrared", "gruneisen_parameter": 0.8, "slope_cm-1_per_GPa": 0.8, "kinetic_energy_and_motion": "Gd 56%, Cu 33%"}, {"frequency_cm-1": 139, "symmetry": "B3u", "allowed_in": "infrared", "gruneisen_parameter": 0.2, "slope_cm-1_per_GPa": 0.2, "kinetic_energy_and_motion": "Cu 78%, Gd 19%"}, {"frequency_cm-1": 148, "symmetry": "Ag", "allowed_in": "Raman", "gruneisen_parameter": -6.7, "slope_cm-1_per_GPa": -7.8, "kinetic_energy_and_motion": "O 78%, Gd 22%"}, {"frequency_cm-1": 149, "symmetry": "B3g", "allowed_in": "Raman", "gruneisen_parameter": 1.1, "slope_cm-1_per_GPa": 1.3, "kinetic_energy_and_motion": "Gd 99%"}, {"frequency_cm-1": 175, "symmetry": "Au", "allowed_in": "neither Raman nor infrared", "gruneisen_parameter": -0.24, "slope_cm-1_per_GPa": -0.3, "kinetic_energy_and_motion": "Cu 100%"}, {"frequency_cm-1": 186, "symmetry": "B2g", "allowed_in": "Raman", "gruneisen_parameter": 0.85, "slope_cm-1_per_GPa": 1.2, "kinetic_energy_and_motion": "Gd 93%"}, {"frequency_cm-1": 190, "symmetry": "B2u", "allowed_in": "infrared", "gruneisen_parameter": 1.16, "slope_cm-1_per_GPa": 1.7, "kinetic_energy_and_motion": "Gd 82%, Cu 17%"}, {"frequency_cm-1": 233, "symmetry": "Ag", "allowed_in": "Raman", "gruneisen_parameter": null, "slope_cm-1_per_GPa": null, "kinetic_energy_and_motion": "Gd 74%, O 26%"}, {"frequency_cm-1": 248, "symmetry": "B1g", "allowed_in": "Raman", "gruneisen_parameter": 0.63, "slope_cm-1_per_GPa": 1.2, "kinetic_energy_and_motion": "O 88%"}, {"frequency_cm-1": 276, "symmetry": "B3u", "allowed_in": "infrared", "gruneisen_parameter": 0.69, "slope_cm-1_per_GPa": 1.5, "kinetic_energy_and_motion": "O 88%"}, {"frequency_cm-1": 279, "symmetry": "B1u", "allowed_in": "infrared", "gruneisen_parameter": 2.16, "slope_cm-1_per_GPa": 4.7, "kinetic_energy_and_motion": "Cu 86%"}, {"frequency_cm-1": 287, "symmetry": "B2u", "allowed_in": "infrared", "gruneisen_parameter": 1.95, "slope_cm-1_per_GPa": 4.3, "kinetic_energy_and_motion": "Cu 85%"}, {"frequency_cm-1": 292, "symmetry": "B2g", "allowed_in": "Raman", "gruneisen_parameter": 0.39, "slope_cm-1_per_GPa": 0.9, "kinetic_energy_and_motion": "O 92%"}, {"frequency_cm-1": 296, "symmetry": "Au", "allowed_in": "neither Raman nor infrared", "gruneisen_parameter": 0.36, "slope_cm-1_per_GPa": 0.8, "kinetic_energy_and_motion": "O 98%"}, {"frequency_cm-1": 309, "symmetry": "B1u", "allowed_in": "infrared", "gruneisen_parameter": 1.0, "slope_cm-1_per_GPa": 2.4, "kinetic_energy_and_motion": "O 78%, Cu 20%"}, {"frequency_cm-1": 314, "symmetry": "B2u", "allowed_in": "infrared", "gruneisen_parameter": 0.46, "slope_cm-1_per_GPa": 1.1, "kinetic_energy_and_motion": "O 80%, Cu 17%"}, {"frequency_cm-1": 321, "symmetry": "Ag", "allowed_in": "Raman", "gruneisen_parameter": 1.0, "slope_cm-1_per_GPa": 2.5, "kinetic_energy_and_motion": "O 96%"}, {"frequency_cm-1": 323, "symmetry": "B3u", "allowed_in": "infrared", "gruneisen_parameter": 0.62, "slope_cm-1_per_GPa": 1.6, "kinetic_energy_and_motion": "O 97%"}, {"frequency_cm-1": 341, "symmetry": "B1u", "allowed_in": "infrared", "gruneisen_parameter": 1.18, "slope_cm-1_per_GPa": 3.1, "kinetic_energy_and_motion": "O 92%"}, {"frequency_cm-1": 342, "symmetry": "B3g", "allowed_in": "Raman", "gruneisen_parameter": 1.48, "slope_cm-1_per_GPa": 3.9, "kinetic_energy_and_motion": "O 100%"}, {"frequency_cm-1": 358, "symmetry": "B2u", "allowed_in": "infrared", "gruneisen_parameter": 1.19, "slope_cm-1_per_GPa": 3.3, "kinetic_energy_and_motion": "O 86%"}, {"frequency_cm-1": 361, "symmetry": "B1u", "allowed_in": "infrared", "gruneisen_parameter": 1.15, "slope_cm-1_per_GPa": 3.2, "kinetic_energy_and_motion": "O 89%"}, {"frequency_cm-1": 366, "symmetry": "B1g", "allowed_in": "Raman", "gruneisen_parameter": 1.35, "slope_cm-1_per_GPa": 3.9, "kinetic_energy_and_motion": "O 99%"}, {"frequency_cm-1": 372, "symmetry": "Ag", "allowed_in": "Raman", "gruneisen_parameter": 3.83, "slope_cm-1_per_GPa": 11.1, "kinetic_energy_and_motion": "O 100%; stretches Cu–O"}, {"frequency_cm-1": 415, "symmetry": "B3g", "allowed_in": "Raman", "gruneisen_parameter": 0.38, "slope_cm-1_per_GPa": 1.2, "kinetic_energy_and_motion": "O 100%"}, {"frequency_cm-1": 518, "symmetry": "B2g", "allowed_in": "Raman", "gruneisen_parameter": 0.86, "slope_cm-1_per_GPa": 3.5, "kinetic_energy_and_motion": "O 99%"}, {"frequency_cm-1": 518, "symmetry": "B1g", "allowed_in": "Raman", "gruneisen_parameter": 0.86, "slope_cm-1_per_GPa": 3.5, "kinetic_energy_and_motion": "O 99%"}, {"frequency_cm-1": 518, "symmetry": "B3u", "allowed_in": "infrared", "gruneisen_parameter": 0.75, "slope_cm-1_per_GPa": 3.0, "kinetic_energy_and_motion": "O 98%"}, {"frequency_cm-1": 528, "symmetry": "B1u", "allowed_in": "infrared", "gruneisen_parameter": 2.56, "slope_cm-1_per_GPa": 10.5, "kinetic_energy_and_motion": "O 89%; stretches Cu–O"}, {"frequency_cm-1": 528, "symmetry": "B2u", "allowed_in": "infrared", "gruneisen_parameter": 2.55, "slope_cm-1_per_GPa": 10.5, "kinetic_energy_and_motion": "O 89%; stretches Cu–O"}, {"frequency_cm-1": 539, "symmetry": "B3g", "allowed_in": "Raman", "gruneisen_parameter": 2.33, "slope_cm-1_per_GPa": 9.8, "kinetic_energy_and_motion": "O 100%; stretches Cu–O"}, {"frequency_cm-1": 596, "symmetry": "Au", "allowed_in": "neither Raman nor infrared", "gruneisen_parameter": 0.72, "slope_cm-1_per_GPa": 3.3, "kinetic_energy_and_motion": "O 100%"}, {"frequency_cm-1": 605, "symmetry": "B3g", "allowed_in": "Raman", "gruneisen_parameter": 0.75, "slope_cm-1_per_GPa": 3.5, "kinetic_energy_and_motion": "O 99%"}], "bulk_modulus_GPa": 128, "percent_change_of_axes_for_1_percent_of_volume": {"a": 0.5, "b": 0.26, "c": 0.25}}, "ground_state": {"method": "r²SCAN", "program": "dft", "energy_above_hull_meV_per_atom": 0, "magnetic_order": "antiferromagnetic"}, "notes_on_the_results": {"notes": ["The line at 233 cm⁻¹ moves too unevenly on the two sides to have a single slope. Squeezing and stretching give Grüneisen parameters of −0.77 and −0.12. Any other figure for such a line is the mean of the two sides', and counts as no value.", "A separate calculation of its harmonic spectrum, by frozen waves, found no imaginary mode at its own wavevectors.", "The remaining notes are on the crystal's structure and ground state.", "Without a U, the gap in r²SCAN of a compound with moments on an open d shell can be several times too narrow."]}, "run_times": {"this_property": ["r²SCAN relaxation in a fixed cell, 6 runs (14 atoms, 200 k-points, spin-polarised): from 59 s (4 steps) to 94 s (6 steps) on 16 vCPUs (AMD EPYC), summing to 6.8 min.", "r²SCAN finite-difference Γ-point phonons with their ground state, 3 runs (14 atoms, 128 k-points, spin-polarised): 9.1 to 23 min each on 16 vCPUs, summing to 50 min.", "Together these used 15 vCPU-hours."]}}